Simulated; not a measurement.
{"formula": "HfRh", "space_group": "Pm-3m", "property": "Raman spectrum", "method": {"name": "harmonic modes at Γ, from force constants by perturbation theory in r²SCAN", "program": "The DFT code, with our own scripts for the modes and their symmetries", "known_error": "In our tests on 8 metals, half of 23 measured Raman lines were met within 2.1%, but three were 13 to 15% off."}, "notes": ["The k-points can move a metal's low modes far: in our tests a denser mesh raised one by half in one metal, and made a large imaginary one real in another.", "The values leave out spin–orbit coupling.", "The remaining notes are on the crystal's structure and ground state.", "A real form can lie above another if it is made at high pressure or temperature. DFT can also misrank two forms, as r²SCAN puts rutile above anatase, and hcp Co above bcc."], "values": {"lines_allowed_by_symmetry": 0, "strongest_line_cm-1": null, "strongest_line_percent_of_area": null, "strongest_line_efficiency_1e-9_per_cm_per_sr": 0, "total_efficiency_1e-9_per_cm_per_sr": 0, "lines": [], "optical_modes_by_where_symmetry_allows_them": {"infrared": "T1u"}}, "structure": {"cell": {"a": 3.254}, "sites": [["Hf", "1a", 0, 0, 0], ["Rh", "1b", 0.5, 0.5, 0.5]], "relaxed_in": "r²SCAN", "starting_structure": "a measured one from the Crystallography Open Database"}, "ground_state": {"method": "r²SCAN", "program": "dft", "energy_above_hull_meV_per_atom": 71, "magnetic_order": "none"}, "notes_on_the_results": {"notes": ["There is no first-order Raman line. Weaker scattering by pairs of phonons isn't calculated.", "A separate calculation of its harmonic spectrum, by frozen waves, found no imaginary mode at its own wavevectors.", "The remaining notes are on the crystal's structure and ground state.", "The crystal lies 71 meV per atom above another structure of this formula, one built by analogy with a form of ZrRh, in space group Cmcm."]}, "run_times": {"this_property": ["r²SCAN DFPT Γ-point phonons with their ground state (2 atoms, 5,488 k-points): 35 s on 16 vCPUs (AMD EPYC)."]}}